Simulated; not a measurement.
{"formula": "Ba4Mg3Ga2", "space_group": "C2/m", "property": "relaxed structure and formation energy", "method": {"name": "r²SCAN", "program": "dft", "known_error": "On alloys and other crystals with few anions or none in our tests, it missed measured formation enthalpies by 0.05 eV per atom and volumes by 1.5% on average. Its competing phases and elements may have used any of our builds. Put on one zero, their energies agreed within 0.13 meV per atom in nine of ten, but about one magnetic run in fifty ended in another state."}, "notes": ["A learned potential took the relaxation's first steps, and DFT finished it. No distortion of lower symmetry was looked for, except any that an order of spins or orbitals brings, so the crystal may be unstable against one.", "The hull is built from a list of measured and predicted phases of these elements, in the same method. Most of those were relaxed by a learned potential and then loosely by DFT, which in a few left the potential's cell as it was.", "The states at the Fermi level are averaged over about 0.1 eV.", "A label such as Ba1 counts that element's sites, in the structure's order.", "The formation energy is relative to bcc Ba, hcp Mg and α-Ga.", "Our list of phases has no other structure of this formula, so none was compared."], "caution": "Some of these results are doubtful; see the notes after them.", "structure": {"cell": {"a": 17.965, "b": 4.764, "c": 8.009, "beta": 107.06}, "sites": [["Ba", "4i", 0.2304, 0, 0.1881], ["Ba", "4i", 0.4191, 0, 0.633], ["Mg", "2a", 0, 0, 0], ["Mg", "4i", 0.0861, 0, 0.7282], ["Ga", "4i", 0.4026, 0, 0.0544]], "relaxed_in": "r²SCAN", "before_relaxation": {"source": "a calculated one from the Alexandria database", "space_group": "C2/m", "cell": {"a": 18.335, "b": 4.695, "c": 8.052, "beta": 107.16}, "sites": [["Ba", "4i", 0.2311, 0, 0.1958], ["Ba", "4i", 0.4231, 0, 0.6342], ["Mg", "2a", 0, 0, 0], ["Mg", "4i", 0.0892, 0, 0.7309], ["Ga", "4i", 0.4006, 0, 0.0465]]}}, "values": {"formation_energy_eV_per_atom": -0.208, "energy_above_hull_meV_per_atom": 69, "cohesive_energy_eV_per_atom": 2.31, "band_gap_eV": 0.0, "states_at_fermi_level_per_eV_per_atom": 0.65, "unenhanced_sommerfeld_coefficient_mJ_per_K2_per_mol_of_atoms": 1.54, "density_g_per_cm3": 3.86, "volume_Å3_per_atom": 36.41, "magnetic_order": "ferromagnetic", "kind_of_order_is_decided_in_this_method": false, "net_moment_μB_per_formula_unit": 0.6, "dimensions_of_bonding": 3, "is_polar": false, "nearest_neighbours_Å": {"Mg–Ga": 2.92, "Mg–Mg": 3.02, "Ba–Ga": 3.44}, "neighbours": {"Ba1": "3 Ga (2 at 3.53 and 1 at 3.56 Å), 4 Mg (1 at 3.83, 2 at 3.96 and 1 at 3.97 Å) and 5 Ba (2 at 4.06, 1 at 4.13 and 2 at 4.15 Å)", "Ba2": "2 Ga at 3.44 and 3.47 Å, 6 Mg at 3.73 Å and 4 Ba (1 at 4.08, 1 at 4.13 and 2 at 4.15 Å)", "Mg1": "2 Mg at 3.02 Å, 4 Ga at 3.06 Å and 6 Ba (4 at 3.73 and 2 at 3.97 Å)", "Mg2": "2 Ga at 2.92 Å, 1 Mg at 3.02 Å and 7 Ba (4 at 3.73, 1 at 3.83 and 2 at 3.96 Å)", "Ga": "4 Mg (2 at 2.92 and 2 at 3.06 Å) and 5 Ba at 3.44 to 3.56 Å"}, "shortest_distances_of_other_pairs_Å": {"Ga–Ga": 3.85}, "lowest_mixture_of_other_formulas": [{"formula": "Ba2MgGa", "space_group": "Cmcm", "share_of_atoms": 0.667, "formation_energy_eV_per_atom": -0.299, "structure_is_from": "Alexandria"}, {"formula": "BaMg2", "space_group": "P6_3/mmc", "share_of_atoms": 0.167, "formation_energy_eV_per_atom": -0.097, "structure_is_from": "the Materials Project"}, {"formula": "BaMgGa", "space_group": "P4/nmm", "share_of_atoms": 0.167, "formation_energy_eV_per_atom": -0.372, "structure_is_from": "OQMD"}], "energy_above_that_mixture_meV_per_atom": 69}, "notes_on_the_results": {"notes": ["The magnetic order is undecided, since no order with opposed spins was tried. DFT often gives a metal weak moments that the real one lacks, so this one's may not be real."]}, "run_times": {"relaxation_and_ground_state": ["The learned potential PET-MAD, first guess at the structure, which DFT may not use (9 atoms): 12 s on 4 vCPUs (Intel Xeon).", "r²SCAN single point, 2 runs (9 atoms): 17 s (135 k-points, light settings) and 46 s (36 k-points, spin-polarised) on 4 vCPUs (AMD EPYC).", "r²SCAN single point, 2 runs (9 atoms, 135 k-points, spin-polarised, light settings): 13 to 20 s each on 16 vCPUs (AMD EPYC).", "r²SCAN relaxation, 4 runs (9 atoms): from 11 s (135 k-points, 5 steps) to 68 s (135 k-points, spin-polarised, 7 steps) on 16 vCPUs (AMD EPYC), summing to 2.6 min.", "r²SCAN single point with band energies (9 atoms, 288 k-points, bands at 204 k-points, spin-polarised): 67 s on 16 vCPUs (AMD EPYC).", "Together these used 74 vCPU-minutes."]}}